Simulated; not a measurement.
{"material": "amorphous Y₇₀Zr₁₆Hf₁₄ oxide", "family": "amorphous high-κ oxides", "design": {"base": "Y", "second": "Hf", "second_percent": 14, "third": "Zr", "third_percent": 16, "fourth": null, "fourth_percent": 0, "nitrogen": 0}, "nominal_atomic_percent": {"Hf": 5.28, "O": 62.26, "Y": 26.42, "Zr": 6.04}, "method": "One cell of this glass, which learned potentials quenched from the melt and DFT then relaxed. One cell's values scatter about the glass's. Springs kept the hot anions from pairing. So fast a quench leaves more disorder than a real glass has, and the composition may really crystallise or unmix. VASP then calculated the cells in r²SCAN+rVV10 at one k-point, without spin. A cell counts as relaxed if no force is over 0.15 eV/Å. A learned potential proposes how the ions follow a strain or a field, and directions in which it slides are pinned. That can leave one cell's modulus a fifth too high. The moduli are Voigt's averages, an upper bound. Neighbours are counted within 1.32 times the cation's usual distance to its three nearest anions, and their means are over the cations. The mean bond length averages each kind of bond's median. The formation energy is from the elements' crystals and molecules, whose runs had their own cutoff and k-meshes, with no correction. The electrons' responses are plain r²SCAN's. The spectrum is of independent electrons on a finer mesh, with the empty bands raised by HSE06's shift. Tauc's line is fitted where α is 30,000 to 200,000 per cm, and no gap is given where it ends well below the cells' lowest transitions. The index is at 633 nm, from ε∞ in a finite field, with that spectrum's dispersion.", "check_against_measurements": {"summary": "Against measurements on dense films and bulk glasses of oxides and oxynitrides, this method's mean error, and its root-mean-square error in a change, were: density 1% low and 5% (45 cases); Young's modulus 18% low and 21% (29 cases); index 1% high and 3% (34 cases); dielectric constant κ 3% low and 37% (76 cases); Tauc gap 13% low and 23% (31 cases, and 1 with no value). Over amorphous materials of all sorts, they were 1% high and 2% for 50 bond lengths, and 1% high and 13% for 53 coordination numbers. No formation energy or thermal conductivity was compared.", "properties": {"density": {"bar": "met", "least_change_taken_as_resolved": "12%"}, "Young's modulus": {"bar": "missed, with an error in a change of 21% (23% among films), against a bar of 11% and 64% for predicting no change", "least_change_taken_as_resolved": "26%"}, "refractive index": {"bar": "missed, with an error in a change of 4.1% among films, against a bar of 3.5% and 19% for predicting no change", "least_change_taken_as_resolved": "7%"}, "dielectric constant κ": {"bar": "missed, with an error in a change of 37% (45% among films), against a bar of 15% and 90% for predicting no change", "least_change_taken_as_resolved": "57%"}, "Tauc gap": {"bar": "missed, with an error in a change of 23%, against a bar of 9% and 39% for predicting no change", "least_change_taken_as_resolved": "26%"}, "mean bond length": {"bar": "missed, with an error in a change of 2.7% among films, against a bar of 2% and 22% for predicting no change", "least_change_taken_as_resolved": "4%"}, "mean coordination number": {"bar": "missed, with an error in a change of 13% (15% among films), against a bar of 10% and 69% for predicting no change", "least_change_taken_as_resolved": "17%"}}}, "atoms_in_the_cell": {"Hf": 5, "O": 61, "Y": 26, "Zr": 6}, "density_g_per_cm3": 6.003, "youngs_modulus_gpa": 156.531, "mean_coordination": 6.514, "mean_bond_length_angstrom": 2.256, "formation_energy_ev_per_atom": -3.838, "static_dielectric_constant": 22.976, "refractive_index": 2.061, "tauc_gap_ev": 5.351, "bulk_modulus_gpa": 128.451, "shear_modulus_gpa": 60.348, "electronic_dielectric_constant": 4.12, "hse06_gap_between_levels_at_gamma_ev": 5.243, "failures": [], "structure_from_the_learned_potential": {"cubic_cell_side_angstrom": 10.942, "positions_angstrom": {"Hf": [[2.664, 1.825, 1.681], [3.298, 0.081, 9.917], [3.931, 2.628, 7.878], [8.641, 9.205, 4.01], [7.461, 6.096, 1.626]], "O": [[0.88, 6.383, 10.243], [6.376, 7.258, 0.298], [5.644, 3.574, 7.459], [7.239, 1.94, 9.63], [4.158, 1.541, 3.375], [1.03, 5.349, 2.083], [1.373, 7.544, 3.544], [4.276, 9.62, 4.975], [9.902, 2.836, 4.353], [6.304, 5.747, 3.336], [10.034, 1.197, 2.109], [4.289, 0.901, 0.699], [3.513, 6.255, 1.958], [5.202, 10.046, 7.512], [6.847, 3.495, 4.743], [4.47, 6.145, 7.602], [6.542, 7.711, 8.606], [7.74, 4.891, 9.017], [1.889, 8.843, 1.08], [10.193, 9.416, 2.711], [7.022, 10.679, 3.795], [9.4, 10.907, 5.101], [3.827, 3.932, 9.527], [9.792, 3.424, 10.922], [0.583, 4.169, 8.46], [4.764, 9.041, 2.45], [3.842, 6.791, 4.786], [10.353, 8.928, 10.907], [0.058, 9.973, 7.464], [7.658, 7.91, 2.875], [1.34, 9.811, 5.041], [3.642, 6.665, 9.941], [3.86, 4.202, 4.179], [3.926, 3.436, 1.36], [4.083, 1.284, 6.224], [6.888, 1.991, 2.003], [1.623, 2.697, 3.307], [0.98, 5.439, 5.222], [10.169, 0.554, 10.406], [6.381, 4.57, 0.719], [7.049, 9.031, 5.671], [1.744, 0.636, 0.09], [8.22, 9.771, 8.252], [4.77, 1.276, 9.161], [9.869, 1.933, 7.732], [9.077, 6.628, 0.437], [2.295, 1.398, 8.509], [8.94, 5.019, 2.617], [2.919, 3.831, 6.619], [1.338, 1.656, 5.755], [7.351, 10.416, 0.266], [1.693, 0.161, 2.551], [9.143, 4.513, 6.584], [7.35, 1.056, 6.503], [1.436, 3.081, 0.606], [4.715, 9.552, 10.135], [9.356, 7.791, 5.352], [6.886, 6.396, 5.958], [2.476, 9.62, 8.726], [9.477, 7.37, 8.475], [1.783, 7.427, 7.438]], "Y": [[0.235, 0.769, 4.05], [0.601, 7.694, 5.594], [5.572, 3.724, 2.807], [5.389, 2.743, 10.769], [0.211, 7.35, 1.468], [2.384, 5.523, 8.224], [9.816, 5.303, 9.616], [0.565, 8.394, 9.071], [5.886, 10.853, 1.911], [0.48, 2.214, 9.689], [5.666, 7.828, 4.142], [5.835, 5.735, 9.459], [8.546, 1.629, 0.409], [7.772, 3.136, 7.697], [2.097, 10.777, 6.806], [8.198, 8.415, 10.359], [4.204, 8.224, 8.207], [0.126, 3.608, 6.283], [6.471, 10.819, 9.157], [8.013, 1.738, 4.199], [4.153, 7.937, 0.678], [5.08, 5.087, 5.865], [2.659, 9.312, 3.343], [10.647, 3.61, 2.169], [8.322, 5.186, 4.705], [2.569, 5.005, 0.427]], "Zr": [[0.166, 10.524, 1.02], [7.898, 7.74, 7.118], [2.435, 5.775, 3.688], [9.344, 0.112, 7.155], [5.69, 10.738, 5.759], [3.054, 2.453, 4.791]]}}, "structure_relaxed_by_dft": {"cubic_cell_side_angstrom": 10.935, "positions_angstrom": {"Hf": [[2.661, 1.822, 1.686], [3.288, 0.09, 9.915], [3.932, 2.624, 7.881], [8.625, 9.202, 4.016], [7.453, 6.102, 1.627]], "O": [[0.878, 6.377, 10.237], [6.37, 7.252, 0.292], [5.644, 3.586, 7.475], [7.236, 1.934, 9.611], [4.154, 1.523, 3.375], [1.038, 5.336, 2.081], [1.354, 7.532, 3.538], [4.268, 9.611, 4.973], [9.9, 2.839, 4.368], [6.311, 5.75, 3.341], [10.015, 1.208, 2.116], [4.278, 0.895, 0.698], [3.518, 6.251, 1.954], [5.195, 10.036, 7.495], [6.848, 3.5, 4.744], [4.467, 6.145, 7.59], [6.538, 7.715, 8.599], [7.735, 4.888, 9.024], [1.888, 8.834, 1.074], [10.182, 9.425, 2.724], [7.009, 10.69, 3.798], [9.386, 10.898, 5.095], [3.825, 3.933, 9.522], [9.788, 3.422, 10.914], [0.594, 4.162, 8.46], [4.758, 9.034, 2.451], [3.834, 6.786, 4.778], [10.343, 8.914, 10.91], [0.054, 9.945, 7.435], [7.638, 7.926, 2.852], [1.335, 9.802, 5.032], [3.637, 6.665, 9.925], [3.855, 4.198, 4.171], [3.926, 3.427, 1.36], [4.096, 1.29, 6.223], [6.864, 1.999, 1.98], [1.617, 2.69, 3.309], [0.982, 5.434, 5.233], [10.16, 0.547, 10.399], [6.372, 4.577, 0.726], [7.057, 9.031, 5.662], [1.734, 0.638, 0.095], [8.229, 9.759, 8.257], [4.77, 1.275, 9.157], [9.867, 1.931, 7.731], [9.074, 6.623, 0.435], [2.299, 1.394, 8.505], [8.949, 5.032, 2.62], [2.921, 3.818, 6.608], [1.343, 1.633, 5.756], [7.34, 10.415, 0.261], [1.694, 0.154, 2.551], [9.15, 4.526, 6.602], [7.345, 1.049, 6.512], [1.437, 3.077, 0.606], [4.709, 9.552, 10.126], [9.341, 7.756, 5.324], [6.877, 6.394, 5.958], [2.464, 9.612, 8.737], [9.481, 7.369, 8.467], [1.797, 7.438, 7.43]], "Y": [[0.233, 0.756, 4.051], [0.595, 7.698, 5.597], [5.567, 3.74, 2.802], [5.404, 2.743, 10.77], [0.198, 7.332, 1.466], [2.384, 5.519, 8.198], [9.816, 5.302, 9.598], [0.564, 8.39, 9.074], [5.88, 10.841, 1.909], [0.478, 2.213, 9.681], [5.659, 7.826, 4.141], [5.825, 5.727, 9.441], [8.539, 1.624, 0.402], [7.768, 3.133, 7.691], [2.107, 10.75, 6.802], [8.188, 8.407, 10.351], [4.19, 8.222, 8.196], [0.133, 3.597, 6.289], [6.465, 10.802, 9.139], [8.012, 1.751, 4.181], [4.155, 7.938, 0.669], [5.084, 5.076, 5.862], [2.657, 9.29, 3.338], [10.641, 3.602, 2.168], [8.34, 5.203, 4.714], [2.573, 5.0, 0.42]], "Zr": [[0.162, 10.51, 1.029], [7.899, 7.736, 7.111], [2.425, 5.766, 3.686], [9.335, 0.111, 7.154], [5.68, 10.753, 5.743], [3.047, 2.448, 4.789]]}}, "run_times": ["melt and quench on the learned potential PET-MAD-S 1.6 (with VASP's single points, to correct its pressure), 6 runs (98 to 101 atoms): 7,361 to 13,217 s each on 4 vCPUs (AMD EPYC).", "r²SCAN+rVV10 relaxation in VASP, 6 runs (98 to 101 atoms): 458 to 874 s each on 16 vCPUs (AMD EPYC).", "r²SCAN response to a field in VASP, 4 runs (98 to 101 atoms): 2,199 to 2,525 s each on 16 vCPUs (AMD EPYC).", "r²SCAN+rVV10 force constants in VASP, 4 runs (98 to 101 atoms): 825 to 919 s each on 16 vCPUs (AMD EPYC).", "r²SCAN+rVV10 elastic constants in VASP, 6 runs (98 to 101 atoms): 1,203 to 2,066 s each on 16 vCPUs (AMD EPYC).", "HSE06 levels in VASP, 4 runs (98 to 101 atoms): 204 to 526 s each on 16 vCPUs (AMD EPYC, Intel Xeon).", "r²SCAN optical spectrum in VASP, 4 runs (98 to 101 atoms): 588 to 1,241 s each on 16 vCPUs (AMD EPYC, Intel Xeon)."]}